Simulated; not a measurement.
{"title": "H₂O breaking the Si–Si dimer bond of (*Si)₂(*SiH)Si(OH), on Si(100)-(2×1), with one H on each dimer atom", "sort": "cleavage of a dimer bond", "process": "chemical etching, by neutral molecules or atoms in a vacuum, with no ions, light or solvent", "equation": "(*Si)₂(*SiH)Si(OH) + H₂O(g) → (*Si)₂Si(OH)₂ + *SiH₂", "notation": "A star marks an atom that is bound to the rest of the solid, a dot a dangling bond, and (g) one molecule or atom in the gas.", "surface": "Si(100)-(2×1), with one H on each dimer atom. On the reacting Si atom, OH took the place of H.", "molecules": ["H₂O, water"], "series": [{"series": "A molecule breaks one of a surface atom's bonds (the proton's relay: none; the surface: Si(100)-(2×1), with one H on each dimer atom; the site: 1; the bond: to *SiH (a dimer bond); the atom's end groups: (OH); the atom's bonds to the solid: 3)", "what_changes": "the etchant", "here": "H₂O"}, {"series": "A molecule breaks one of a surface atom's bonds (the etchant: H₂O; the surface: Si(100)-(2×1), with one H on each dimer atom; the site: 1; the bond: to *SiH (a dimer bond); the atom's end groups: (OH); the atom's bonds to the solid: 3)", "what_changes": "the proton's relay", "here": "none"}, {"series": "A molecule breaks one of a surface atom's bonds (the etchant: H₂O; the proton's relay: none; the surface: Si(100)-(2×1), with one H on each dimer atom; the site: 1; the atom's end groups: (OH); the atom's bonds to the solid: 3; the kind of bond: one to the solid)", "what_changes": "the bond", "here": "to *SiH (a dimer bond)"}, {"series": "A molecule breaks one of a surface atom's bonds (the etchant: H₂O; the proton's relay: none; the surface: Si(100)-(2×1), with one H on each dimer atom; the site: 1; the bond: to *SiH (a dimer bond); the atom's bonds to the solid: 3)", "what_changes": "the atom's end groups", "here": "(OH)"}, {"series": "A molecule breaks one of a surface atom's bonds (the etchant: H₂O; the proton's relay: none; the atom's end groups: (OH); the atom's bonds to the solid: 3; the kind of bond: one to the solid)", "what_changes": "the surface and its site, and where an atom has unlike bonds the one that breaks", "here": "Si(100)-(2×1), with one H on each dimer atom; site 1; (*Si)₂(*SiH)Si(OH); bond to *SiH (a dimer bond)"}, {"series": "A molecule breaks one of a surface atom's bonds (the etchant: H₂O; the proton's relay: none; the surface: Si(100)-(2×1), with one H on each dimer atom; the site: 1; the atom's end groups at first: (OH); the kind of bond: one to the solid; the earlier steps' gas: H₂O)", "what_changes": "the number of earlier steps on that atom, and where an atom has unlike bonds the one that breaks", "here": "0, (*Si)₂(*SiH)Si(OH), bond to *SiH (a dimer bond)"}], "method": {"slab": "The slab was cut from the bulk crystal, with 7 atomic layers and an H-capped back. The lowest 2 layers and their H are held. For this record DFT relaxed all but the 32 held atoms of the slab's 81 (Si₅₆H₂₄O), in a periodic cell of 10.87 by 10.87 Å at 90° (1.18 nm²) that is 25 Å high.", "dft": "Plane-wave PAW DFT, with a cutoff of 540 eV (around which the plane waves fade out), a 2×2 mesh of k-points shifted from Γ by 0.5 and 0.5 of a step, Gaussian smearing of 0.01 eV and a dipole correction. Each gas is one molecule in a box, at the same cutoff. Structures were converged on r²SCAN+rVV10's own forces, to 0.03 eV/Å unless a doubt says otherwise, by our optimiser, in which a learned potential only chooses the next point. Each energy is then a single point with a search for lower electronic states, magnetic ones included. The values in HSE06-D3(BJ), rev-vdW-DF2, RPBE and ωB97M-V are such single points on r²SCAN+rVV10's structures, and not those methods' own minima or saddles. RPBE has no dispersion term, so can put a state that dispersion binds, as it does a large adsorbed molecule, far too high.", "search": "Paths were searched with the potential PET-MAD (PET-MAD-S 1.6, learned from r²SCAN without spin), with D3(BJ) added. From 1 choice of reacting atoms it relaxed 112 poses with the bonds half made, tried to climb from 16 of them to saddles, and drove the bonds from 10 other starts, and found 26 paths, repeats included. 2 of the lowest paths were then tried in DFT. The record gives one that runs downhill from the gas if there is one, and otherwise the lowest, preferring those without side reactions. Each saddle has a negative curvature in DFT, and was followed down on both sides. A lower path, or another reaction altogether, may exist. Any barrier between the gas and the path's start wasn't searched for in DFT. Beside those counts, a second search from 40 new starts, with another learned potential, offered DFT no further path. The lowest product was also sought by a second search, from new starts. DFT also relaxed an adsorbed form that an earlier search had met on this surface, for this step or another. That gave the adsorbed complex.", "clusters": "A value “on a cluster” is the slab's in ωB97M-V, plus the named method's less ωB97M-V's on H16O2Si9, which is cut from each structure around the reacting atoms, with H on its 12 cut bonds. A gas is its own cluster. Those runs are the DFT code's, all-electron and scalar-relativistic, with the functionals in x2c-TZVPPall with added diffuse functions, and with no counterpoise correction. CCSD(T) is on restricted Hartree–Fock orbitals, with a frozen core and frozen natural orbitals, in x2c-TZVPPall, and MP2 adds the step to x2c-QZVPPall with diffuse functions, without extrapolating. Whatever the cluster leaves out, such as most of a molecule's binding by dispersion, stays the hybrid's. As a test of the cut, the change from r²SCAN+rVV10 to ωB97M-V in the barrier differs by 0.02 eV between cluster and slab, or 1% of that value.", "zero_point_terms": "They are harmonic, from the vibrations of 12 atoms at and around the reacting bonds, with all the others held.", "warnings": "The optimiser's points go through the program's interface for dynamics, which can warn of a trajectory's energy whenever the search jumps to an unrelated structure. A real change of electronic state at a given structure shows against its single point, and is then listed as a doubt."}, "known_errors": ["Where 17 saddles from the same search were set against experiments, mostly for small molecules on silicon and metals, r²SCAN+rVV10's energy from the gas was off by 0.38 eV on average (70% of their mean size), and too low in 16. Against seven measured activation energies of eliminations from silanes, halodisilanes and germanes in the gas, r²SCAN+rVV10 with zero-point terms was off by 0.18 eV on average (8%), and missed our mark on the changes between like reactions (0.28 eV off, or about 100% of their mean size). On those molecules ωB97M-V (7%) and CCSD(T) (5%) met our marks. The highest step of one atom's removal didn't predict the measured activation energies of eight whole etches of Si and SiO₂, and missed our mark. Three of those, all by halogens or their atoms, had a stage for which no path to a stable product was found, and the other five were off by 0.8 eV on average (about 80%).", "In a random 44 steps with a whole barrier, a harder search from another seed moved that by a mean 0.04 eV (3%), and lowered no highest saddle by over 0.05 eV, but in two it found only a barrier 0.3 or 0.5 eV (5 or 48%) higher. Of eight with a partial or stray path, it lowered one by 1.05 eV (75% of those barriers' mean). Of 11 with no barrier, it gave a saddle in one. ", "Energies are electronic ones, extrapolated to no smearing, with no zero-point, thermal or entropy terms and no spin–orbit coupling. They hold for this slab and coverage, and the slab's size wasn't varied for this case."], "doubts": ["This is the flat monohydride, whereas a wafer that was last cleaned in HF is rougher and richer in H."], "reacting_bonds": {"mechanism_searched": "The reacting Si atom gains OH, and the Si atom from which it parts gains H.", "site_and_mechanism": "directly", "bonds_to_form": ["Si49–O82", "Si52–H83"], "bonds_to_break": ["O82–H83", "Si49–Si52"]}, "outcome": "One saddle was found on the path.", "values": [{"quantity": "barrier", "definition": "The energy of the saddle less that of the adsorbed complex. The path itself starts 0.17 eV above the latter, and no barrier between those two was calculated.", "eV": {"r²SCAN+rVV10": 1.39, "CCSD(T) on a cluster": 1.49, "HSE06-D3(BJ)": 1.39, "rev-vdW-DF2": 1.34, "RPBE": 1.56, "ωB97M-V": 1.38}, "agreement": "The slab's 4 methods with dispersion span 0.05 eV, or 4% of r²SCAN+rVV10's value.", "zero_point_term_to_add_eV": {"r²SCAN+rVV10": -0.03}}, {"quantity": "saddle's energy from the gas", "definition": "The energy of the saddle less that of the reactants apart. It's negative where the saddle lies below the gas's level.", "eV": {"r²SCAN+rVV10": 0.89, "CCSD(T) on a cluster": 1.04, "HSE06-D3(BJ)": 0.92, "rev-vdW-DF2": 0.88, "RPBE": 1.42, "ωB97M-V": 0.92}, "agreement": "The slab's 4 methods with dispersion agree on the sign, and span 0.04 eV, or 4% of r²SCAN+rVV10's value. RPBE, without dispersion, has the same sign as r²SCAN+rVV10.", "zero_point_term_to_add_eV": {"r²SCAN+rVV10": 0.05}}, {"quantity": "reverse barrier", "definition": "The energy of the saddle less that of the path's end.", "eV": {"r²SCAN+rVV10": 2.01, "CCSD(T) on a cluster": 2.2, "HSE06-D3(BJ)": 1.89, "rev-vdW-DF2": 1.88, "RPBE": 1.81, "ωB97M-V": 2.15}, "agreement": "The slab's 4 methods with dispersion span 0.27 eV, or 13% of r²SCAN+rVV10's value.", "zero_point_term_to_add_eV": {"r²SCAN+rVV10": 0.03}}, {"quantity": "adsorption energy", "definition": "The energy of the adsorbed complex less that of the reactants apart. It's negative where the gas binds, before it reacts. Only places near the reacting sites were searched.", "eV": {"r²SCAN+rVV10": -0.5, "CCSD(T) on a cluster": -0.45, "HSE06-D3(BJ)": -0.48, "rev-vdW-DF2": -0.45, "RPBE": -0.13, "ωB97M-V": -0.46}, "agreement": "The slab's 4 methods with dispersion agree on the sign, and span 0.05 eV, or 10% of r²SCAN+rVV10's value. RPBE, without dispersion, has the same sign as r²SCAN+rVV10.", "zero_point_term_to_add_eV": {"r²SCAN+rVV10": 0.08}}, {"quantity": "reaction energy", "definition": "The energy of the path's end less that of the reactants apart. It's negative where the step releases energy. The product is the minimum in which this path ends, and may not be the lowest.", "eV": {"r²SCAN+rVV10": -1.12, "CCSD(T) on a cluster": -1.16, "HSE06-D3(BJ)": -0.98, "rev-vdW-DF2": -0.99, "RPBE": -0.39, "ωB97M-V": -1.23}, "agreement": "The slab's 4 methods with dispersion agree on the sign, and span 0.25 eV, or 22% of r²SCAN+rVV10's value. RPBE, without dispersion, has the same sign as r²SCAN+rVV10.", "zero_point_term_to_add_eV": {"r²SCAN+rVV10": 0.02}}], "rate_constants": {"about": "log₁₀ of rates in s⁻¹ over one saddle at one site, by harmonic transition-state theory. Each takes its method's energies, and r²SCAN+rVV10's quantum vibrations of the atoms that the zero-point terms cover, with those under 50 cm⁻¹ raised to that. The spread is that of the methods with dispersion. It isn't the whole error, since tunnelling, other paths, anharmonic motion and the other atoms' entropy are left out. None is given where a barrier is too low for the theory, or from a molecule that the method binds by under 3kT. They haven't been checked against measurements, and aren't rates of growth or etching.", "tables": [{"of": "From the gas over the saddle. It's for a free site and an ideal gas at 1 Torr, and holds while adsorbed molecules mostly desorb again. None is given where they would mostly fill the site.", "rates": [{"celsius": 25, "log10_per_second": {"r²SCAN+rVV10": -13.2, "CCSD(T) on a cluster": -15.8, "HSE06-D3(BJ)": -13.7, "rev-vdW-DF2": -13.1, "RPBE": -22.2, "ωB97M-V": -13.8}, "spread_in_decades": 2.7}, {"celsius": 250, "log10_per_second": {"r²SCAN+rVV10": -6.5, "CCSD(T) on a cluster": -8.0, "HSE06-D3(BJ)": -6.8, "rev-vdW-DF2": -6.5, "RPBE": -11.7, "ωB97M-V": -6.9}, "spread_in_decades": 1.5}, {"celsius": 600, "log10_per_second": {"r²SCAN+rVV10": -2.9, "CCSD(T) on a cluster": -3.8, "HSE06-D3(BJ)": -3.1, "rev-vdW-DF2": -2.9, "RPBE": -6.0, "ωB97M-V": -3.1}, "spread_in_decades": 0.9}]}, {"of": "From the adsorbed complex over the saddle. The molecule can desorb instead, so this doesn't rank gases by how readily they react.", "rates": [{"celsius": 25, "log10_per_second": {"r²SCAN+rVV10": -11.0, "CCSD(T) on a cluster": -12.7, "HSE06-D3(BJ)": -11.0, "rev-vdW-DF2": -10.1, "RPBE": null, "ωB97M-V": -10.8}, "spread_in_decades": 2.6}, {"celsius": 250, "log10_per_second": {"r²SCAN+rVV10": -1.2, "CCSD(T) on a cluster": -2.2, "HSE06-D3(BJ)": -1.2, "rev-vdW-DF2": -0.7, "RPBE": null, "ωB97M-V": -1.1}, "spread_in_decades": 1.5}, {"celsius": 600, "log10_per_second": {"r²SCAN+rVV10": 4.0, "CCSD(T) on a cluster": 3.4, "HSE06-D3(BJ)": 4.0, "rev-vdW-DF2": 4.3, "RPBE": null, "ωB97M-V": 4.0}, "spread_in_decades": 0.9}]}, {"of": "Backwards from the path's end over the saddle.", "rates": [{"celsius": 25, "log10_per_second": {"r²SCAN+rVV10": -21.9, "CCSD(T) on a cluster": -25.1, "HSE06-D3(BJ)": -19.9, "rev-vdW-DF2": -19.6, "RPBE": -18.6, "ωB97M-V": -24.3}, "spread_in_decades": 5.5}, {"celsius": 250, "log10_per_second": {"r²SCAN+rVV10": -7.0, "CCSD(T) on a cluster": -8.8, "HSE06-D3(BJ)": -5.8, "rev-vdW-DF2": -5.7, "RPBE": -5.1, "ωB97M-V": -8.4}, "spread_in_decades": 3.1}, {"celsius": 600, "log10_per_second": {"r²SCAN+rVV10": 0.9, "CCSD(T) on a cluster": -0.1, "HSE06-D3(BJ)": 1.6, "rev-vdW-DF2": 1.7, "RPBE": 2.1, "ωB97M-V": 0.1}, "spread_in_decades": 1.8}]}]}, "notes": ["A separate search over sites and conformers found no product of this equation alone that lies more than 0.05 eV below this path's."], "states": {"about": "All of these are r²SCAN+rVV10's, unless a key names another method. An atom's number is its place in the cell, and a bonded neighbour is any atom within about 1.3 times the sum of the covalent radii, which at a saddle can be a mere contact. Energies count from the surface before the step, with any arriving gas far away. An imaginary wavenumber is from DFT's curvature along a direction that the optimiser's model gave, so its size is a lower limit. Stiff vibrations are the harmonic ones above 1300 cm⁻¹, of the atoms around the reacting bonds alone. Bader's charges are left out where their basins were doubtful, and on a slab with covalent bonds between like atoms, where their signs can mislead. Löwdin's are on another scale, and are too positive by the electrons that their orbitals miss, as their mean shows. A slab's gap and edges are those of the whole thin slab at its k-points, surface states and underside included, so they aren't the material's own. Those points omit Γ, so they can overstate even the slab's gap, and serve only to compare states. Where a molecule has no bound empty level, its LUMO is a state of its box. The dipole is the whole cell's, and is positive where its positive end is on top.", "in_order": [{"state": "the surface before the step", "is": "a minimum", "lengths_Å": {"Si49–Si52": 2.42}, "stiff_vibrations_per_cm": [2146, 3842], "bonded_neighbours_Å": {"Si49": "O80 1.66, Si41 2.35, Si48 2.36, Si52 2.42", "Si52": "H75 1.50, Si43 2.35, Si44 2.35, Si49 2.42"}, "loewdin_charges_e": {"Si49": 0.63, "Si52": 0.1, "mean of all atoms": 0.04}, "gap_eV": {"r²SCAN+rVV10": 1.65, "HSE06-D3(BJ)": 2.09}, "band_edges_from_the_vacuum_eV": {"r²SCAN+rVV10": {"highest_filled": -5.12, "lowest_empty": -3.47}, "HSE06-D3(BJ)": {"highest_filled": -5.38, "lowest_empty": -3.29}}, "dipole_e_Å": 0.11}, {"state": "the arriving gas", "is": "a molecule of H₂O", "lengths_Å": {"O82–H83": 0.96}, "stiff_vibrations_per_cm": [1642, 3811, 3913], "bonded_neighbours_Å": {"O82": "H83 0.96, H84 0.96", "H83": "O82 0.96"}, "loewdin_charges_e": {"O82": -0.73, "H83": 0.43, "mean of all atoms": 0.04}, "homo_lumo_gap_eV": {"r²SCAN+rVV10": 7.22, "HSE06-D3(BJ)": 7.97}}, {"state": "the adsorbed complex", "is": "a minimum off the path, the lowest that was found with the gas whole, which may lie at another site", "energy_eV": -0.5, "lengths_Å": {"O82–H83": 0.96, "O82–H81": 1.75, "H84–H77": 2.03}, "stiff_vibrations_per_cm": [1603, 2159, 3466, 3750, 3854], "bonded_neighbours_Å": {"H77": "Si54 1.50", "H81": "O80 0.98", "O82": "H83 0.96, H84 0.96", "H83": "O82 0.96", "H84": "O82 0.96"}, "loewdin_charges_e": {"H77": -0.07, "H81": 0.41, "O82": -0.68, "H83": 0.42, "H84": 0.42, "mean of all atoms": 0.04}, "gap_eV": {"r²SCAN+rVV10": 1.65, "HSE06-D3(BJ)": 2.08}, "dipole_e_Å": -0.09}, {"state": "the path's start", "is": "a minimum", "energy_eV": -0.34, "lengths_Å": {"Si49–O82": 3.37, "Si52–H83": 4.23, "O82–H83": 0.96, "Si49–Si52": 2.42}}, {"state": "the saddle", "is": "a saddle", "energy_eV": 0.89, "lengths_Å": {"Si49–O82": 1.92, "Si52–H83": 2.28, "O82–H83": 1.0, "Si49–Si52": 3.1}, "angles_deg": {"H83–O82–Si49": 102, "Si52–Si49–O82": 71, "O82–H83–Si52": 135, "Si49–Si52–H83": 49}, "imaginary_wavenumber_per_cm": 229, "stiff_vibrations_per_cm": [1433, 2046, 3077, 3679, 3800], "bonded_neighbours_Å": {"Si49": "O80 1.69, O82 1.92, Si41 2.34, Si48 2.34", "Si52": "H75 1.51, Si44 2.33, Si43 2.34", "O82": "H84 0.97, H83 1.00, Si49 1.92", "H83": "O82 1.00"}, "loewdin_charges_e": {"Si49": 0.84, "Si52": -0.17, "O82": -0.58, "H83": 0.4, "mean of all atoms": 0.04}, "gap_eV": {"r²SCAN+rVV10": 1.68, "HSE06-D3(BJ)": 2.11}, "dipole_e_Å": 0.47}, {"state": "the path's end", "is": "a minimum", "energy_eV": -1.12, "lengths_Å": {"Si49–O82": 1.65, "Si52–H83": 1.48, "O82–H83": 2.5, "Si49–Si52": 4.23}, "stiff_vibrations_per_cm": [2157, 2224, 3821, 3826], "bonded_neighbours_Å": {"Si49": "O82 1.65, O80 1.65, Si48 2.34, Si41 2.35", "Si52": "H83 1.48, H75 1.49, Si43 2.35, Si44 2.35", "O82": "H84 0.96, Si49 1.65", "H83": "Si52 1.48"}, "loewdin_charges_e": {"Si49": 1.09, "Si52": 0.29, "O82": -0.75, "H83": -0.06, "mean of all atoms": 0.04}, "gap_eV": {"r²SCAN+rVV10": 1.7, "HSE06-D3(BJ)": 2.14}, "dipole_e_Å": 0.21}]}, "structures": {"about": "Positions in Å of the reacting groups and the atoms that hold them, with the vacuum along +z. The minima and saddles are r²SCAN+rVV10's. The slab is periodic in its plane, so two bonded atoms may be printed a cell apart.", "the path's start": "Si41 4.15 6.72 13.74; Si43 4.01 1.43 13.72; Si44 6.72 4.15 13.75; Si48 1.43 4.00 13.70; Si49 3.21 4.92 14.93; Si52 4.93 3.21 14.96; H75 5.27 2.80 16.35; O80 2.76 5.39 16.48; O82 5.41 5.39 17.45; H83 5.74 6.22 17.82; H84 4.45 5.51 17.40", "the saddle": "Si41 4.18 6.74 13.71; Si43 4.03 1.44 13.75; Si44 6.72 4.11 13.73; Si48 1.41 3.97 13.72; Si49 2.79 5.36 14.99; Si52 4.99 3.18 14.99; H75 5.62 2.54 16.20; O80 1.78 6.55 15.62; O82 3.25 4.93 16.80; H83 4.07 4.38 16.69; H84 3.39 5.72 17.35", "the path's end": "Si41 4.13 6.76 13.72; Si43 4.03 1.40 13.75; Si44 6.76 4.12 13.74; Si48 1.38 4.02 13.72; Si49 2.67 5.48 15.03; Si52 5.67 2.50 15.04; H75 6.72 1.45 15.22; O80 1.75 6.64 15.76; O82 3.38 4.51 16.16; H83 5.28 2.91 16.41; H84 4.03 4.91 16.75"}, "run_times": ["relaxations with the learned potential PET-MAD and D3(BJ) (81 atoms): 64 s on 8 vCPUs (AMD EPYC).", "r²SCAN+rVV10 relaxation, with the learned potential PET-MAD choosing the steps, 13 runs (81 to 84 atoms): 33 to 120 s each on 16 vCPUs (AMD EPYC, AMD EPYC 9755, Intel Xeon, Intel Xeon 6975P-C).", "r²SCAN+rVV10 single point, with a search for lower electronic states, 16 runs (81 to 84 atoms): 48 to 132 s each on 16 vCPUs (AMD EPYC, AMD EPYC 9755, Intel Xeon, Intel Xeon 6975P-C).", "search for the step's paths with the learned potential PET-MAD and D3(BJ) (84 atoms): 2,261 s on 16 vCPUs (AMD EPYC).", "starts for a second search with the learned potential PET-MAD and D3(BJ) (84 atoms): 284 s on 8 vCPUs (AMD EPYC).", "searches for saddles and their ends with a learned potential, and not DFT (84 atoms): 107 s on one shared H100.", "r²SCAN+rVV10 relaxation of a molecule in the DFT code, with the learned potential PET-MAD choosing the steps (3 atoms): 9 s on 8 vCPUs (AMD EPYC).", "r²SCAN+rVV10 single point of a molecule in the DFT code, with a search for lower electronic states (3 atoms): 13 s on 8 vCPUs (AMD EPYC).", "r²SCAN+rVV10 search for saddles and their ends in the DFT code, with the learned potential PET-MAD choosing the steps (84 atoms): 844 s on 16 vCPUs (AMD EPYC 9755).", "search for the lowest product with the learned potential PET-MAD and D3(BJ) (84 atoms): 176 s on 16 vCPUs (AMD EPYC).", "first guesses at the step's saddles with the learned potential PET-MAD and D3(BJ) (84 atoms): 257 s on 16 vCPUs (AMD EPYC).", "relaxations with a learned potential, and not DFT (84 atoms): 44 s on one shared H100.", "checks of the proposed structures with the learned potential PET-MAD and D3(BJ) (84 atoms): 21 s on 8 vCPUs (AMD EPYC).", "rev-vdW-DF2 single point of a molecule in the DFT code, with a search for lower electronic states (3 atoms): 9 s on 8 vCPUs (AMD EPYC).", "RPBE single point of a molecule in the DFT code, with a search for lower electronic states (3 atoms): 6 s on 8 vCPUs (AMD EPYC).", "HSE06-D3(BJ) single point of a molecule in the DFT code, with a search for lower electronic states (3 atoms): 11 s on 8 vCPUs (AMD EPYC).", "ωB97M-V single point of a molecule in the DFT code, with a search for lower electronic states (3 atoms): 30 s on 8 vCPUs (AMD EPYC).", "rev-vdW-DF2 single point, with a search for lower electronic states (81 atoms): 137 s on 16 vCPUs (Intel Xeon).", "RPBE single point, with a search for lower electronic states (81 atoms): 28 s on 16 vCPUs (AMD EPYC).", "HSE06-D3(BJ) single point, with a search for lower electronic states (81 atoms): 189 s on 16 vCPUs (AMD EPYC).", "ωB97M-V single point, with a search for lower electronic states (81 atoms): 7,419 s on 16 vCPUs (Intel Xeon).", "rev-vdW-DF2 single points on 3 structures in the DFT code, with a search for lower electronic states (84 atoms): 193 s on 16 vCPUs (AMD EPYC 9755).", "RPBE single points on 3 structures in the DFT code, with a search for lower electronic states (84 atoms): 147 s on 16 vCPUs (AMD EPYC 9755).", "HSE06-D3(BJ) single points on 3 structures in the DFT code, with a search for lower electronic states (84 atoms): 50 s on one H100.", "ωB97M-V single points on 3 structures in the DFT code, with a search for lower electronic states (84 atoms): 102 s on one H100.", "r²SCAN+rVV10 force constants by finite differences in the DFT code, 4 runs (81 to 84 atoms): 362 to 759 s each on 16 vCPUs (AMD EPYC, Intel Xeon, Intel Xeon 6975P-C).", "r²SCAN+rVV10 force constants by finite differences in the DFT code (3 atoms): 32 s on 8 vCPUs (AMD EPYC).", "single points of a molecule or a capped cluster in HSE06-D3(BJ), ωB97M-V, r²SCAN+rVV10, in a triple-zeta basis, in the DFT code, 5 runs (3 to 27 atoms): 2 to 81 s each on 8 vCPUs (AMD EPYC, AMD EPYC 9755, Intel Xeon).", "CCSD(T) of a molecule or a capped cluster in a triple-zeta basis, with MP2 in a quadruple-zeta one, in the DFT code, 4 runs (24 to 27 atoms): 236 to 659 s each on 32 vCPUs (AMD EPYC, AMD EPYC 9755, Intel Xeon).", "CCSD(T) of a molecule or a capped cluster in a triple-zeta basis, with MP2 in a quadruple-zeta one, in the DFT code (3 atoms): 3 s on 8 vCPUs (AMD EPYC)."]}